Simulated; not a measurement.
{"formula": "TiNi3Zn2", "space_group": "P-3m1", "property": "relaxed structure and formation energy", "method": {"name": "r²SCAN", "program": "dft", "known_error": "On magnetic metals in our tests, it missed measured formation enthalpies by 0.08 eV per atom and volumes by 2% on average. Its competing phases and elements may have used any of our builds. Put on one zero, their energies agreed within 0.13 meV per atom in nine of ten, but about one magnetic run in fifty ended in another state."}, "notes": ["A learned potential took the relaxation's first steps, and DFT finished it. No distortion of lower symmetry was looked for, except any that an order of spins or orbitals brings, so the crystal may be unstable against one.", "The hull is built from a list of measured and predicted phases of these elements, in the same method. Most of those were relaxed by a learned potential and then loosely by DFT, which in a few left the potential's cell as it was.", "In our tests the cohesive energies of 22 transition metals missed by 0.4 eV per atom on average, and a compound carries its elements' errors in proportion.", "The states at the Fermi level are averaged over about 0.1 eV.", "A label such as Ni1 counts that element's sites, in the structure's order.", "The formation energy is relative to ω-Ti (lower in r²SCAN than its usual form), ferromagnetic fcc Ni and hcp Zn.", "Our list of phases has no other structure of this formula, so none was compared."], "caution": "Some of these results are doubtful; see the notes after them.", "structure": {"cell": {"a": 4.091, "c": 9.986}, "sites": [["Ti", "2d", "1/3", "2/3", 0.1694], ["Ni", "2c", 0, 0, 0.254], ["Ni", "2d", "1/3", "2/3", 0.4165], ["Ni", "2d", "1/3", "2/3", 0.916], ["Zn", "1a", 0, 0, 0], ["Zn", "1b", 0, 0, 0.5], ["Zn", "2d", "1/3", "2/3", 0.6654]], "relaxed_in": "r²SCAN", "before_relaxation": {"source": "a calculated one from the Alexandria database", "space_group": "P-3m1", "cell": {"a": 4.141, "c": 10.116}, "sites": [["Ti", "2d", "1/3", "2/3", 0.1692], ["Ni", "2c", 0, 0, 0.2536], ["Ni", "2d", "1/3", "2/3", 0.4151], ["Ni", "2d", "1/3", "2/3", 0.9163], ["Zn", "1a", 0, 0, 0], ["Zn", "1b", 0, 0, 0.5], ["Zn", "2d", "1/3", "2/3", 0.6658]]}}, "values": {"formation_energy_eV_per_atom": -0.344, "energy_above_hull_meV_per_atom": 16, "cohesive_energy_eV_per_atom": 3.94, "band_gap_eV": 0.0, "states_at_fermi_level_per_eV_per_atom": 0.53, "unenhanced_sommerfeld_coefficient_mJ_per_K2_per_mol_of_atoms": 1.26, "density_g_per_cm3": 8.14, "volume_Å3_per_atom": 12.06, "magnetic_order": "ferrimagnetic", "kind_of_order_is_decided_in_this_method": false, "net_moment_μB_per_formula_unit": 0.04, "dimensions_of_bonding": 3, "is_polar": false, "nearest_neighbours_Å": {"Ni–Zn": 2.46, "Ti–Ni": 2.47}, "neighbours": {"Ti": "8 Ni (1 at 2.47, 6 at 2.51 and 1 at 2.53 Å) and 6 Zn (3 at 2.88 and 3 at 2.90 Å)", "Ni1": "5 Zn (1 at 2.46, 3 at 2.49 and 1 at 2.54 Å), 3 Ti at 2.51 Å and 6 Ni (3 at 2.87 and 3 at 2.91 Å)", "Ni2": "1 Ti at 2.47 Å, 7 Zn (1 at 2.49 and 6 at 2.50 Å) and 6 Ni (3 at 2.87 and 3 at 2.89 Å)", "Ni3": "4 Zn (1 at 2.50 and 3 at 2.51 Å), 4 Ti (3 at 2.51 and 1 at 2.53 Å) and 6 Ni (3 at 2.90 and 3 at 2.91 Å)", "Zn1": "8 Ni (6 at 2.51 and 2 at 2.54 Å) and 6 Ti at 2.90 Å", "Zn2": "8 Ni (2 at 2.46 and 6 at 2.50 Å) and 6 Zn at 2.88 Å", "Zn3": "8 Ni (4 at 2.49 and 4 at 2.50 Å), 3 Ti at 2.88 Å and 3 Zn at 2.88 Å"}, "lowest_mixture_of_other_formulas": [{"formula": "TiNi3", "space_group": "P6_3/mmc", "share_of_atoms": 0.357, "formation_energy_eV_per_atom": -0.465, "structure_is_from": "the Materials Project"}, {"formula": "Ni16Zn53", "space_group": "Cmce", "share_of_atoms": 0.333, "formation_energy_eV_per_atom": -0.201, "structure_is_from": "the Materials Project"}, {"formula": "TiNi2Zn", "space_group": "Fm-3m", "share_of_atoms": 0.309, "formation_energy_eV_per_atom": -0.41, "structure_is_from": "the Materials Project"}], "energy_above_that_mixture_meV_per_atom": 16}, "notes_on_the_results": {"notes": ["Another order lies about as low in the rougher runs, and the net moment is small, so the kind of order isn't decided.", "The relaxed crystal is itself among the listed phases, one from Alexandria.", "DFT often gives a metal weak moments that the real one lacks, so this one's may not be real."]}, "run_times": {"relaxation_and_ground_state": ["The learned potential PET-OMat, first guess at the structure, which DFT may not use (12 atoms): 9 s on 4 vCPUs (AMD EPYC).", "r²SCAN single point, 17 runs: from 6 s (12 atoms, 243 k-points, light settings) to 6.3 min (24 atoms, 144 k-points, spin-polarised, light settings) on 4 vCPUs, summing to 24 min.", "r²SCAN single point, 4 runs (spin-polarised): from 15 s (12 atoms, 576 k-points) to 43 s (24 atoms, 144 k-points, light settings) on 16 vCPUs, summing to 2.0 min.", "r²SCAN single point (24 atoms, 144 k-points, spin-polarised, light settings): 3 s on one H100 GPU.", "r²SCAN relaxation (12 atoms, 243 k-points, spin-polarised, 5 steps): 44 s on 4 vCPUs (Intel Xeon 6975P-C).", "r²SCAN single point with band energies (12 atoms, 576 k-points, bands at 206 k-points, spin-polarised): 77 s on 4 vCPUs (Intel Xeon 6975P-C).", "Together these used 2.3 vCPU-hours and 3 s of an H100."]}}